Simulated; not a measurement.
{"step": "HCN* → CH* + N*", "face": "ScSi(010)", "about": "Part of a network of reactions for the thermal atomic layer deposition of ScSi on itself. The slab was cut from the crystal at rev-vdW-DF2's lattice (a = 3.975, b = 9.870, c = 3.658 Å), and is 7.6 Å thick, with its lowest 50% of atoms held and Sc and Si outermost. In rev-vdW-DF2 it had the lowest surface energy of 26 endings of 9 low-index faces that aren't polar, each in its smallest cell, at chemical potentials midway between those of the film's equilibria with its two neighbouring solids. In rev-vdW-DF2's tests of this slab with Cl, CO and an adatom, a finer k-mesh than the energies' moved an energy of adsorption by up to 0.01 eV (0.6%), a wider cell (where the site was the same) by 0.007 eV (0.3%), and more held layers by 0.02 eV (1.1%), where the percentages are of those energies' mean size. Its low work function can bring the program's warning of density in the vacuum, but 7.5 Å more vacuum moved the energies of HN(CH₃)₂, CH₃ and Br by at most 0.001 eV (0.1% of their binding).", "method": "Plane-wave PAW DFT in our DFT code. rev-vdW-DF2 made the structures and vibrations, from starts that learned potentials proposed, and r²SCAN+rVV10, optB88-vdW and RPBE are single points on those structures. optB88-vdW is close kin to rev-vdW-DF2, so their agreement shows little, and RPBE has no dispersion, so it binds large fragments too weakly. A star marks what is adsorbed. Each fragment is alone in its cell on a clean face, where a film that grows is crowded and rough. Energies are electronic, with no zero-point energy unless they say so. The slab is Sc32Si32, with its lowest 32 atoms held, in a cell of 1.16 nm² by 22.5 Å, with a dipole correction. Its k-mesh is 2×2 shifted for structures and 3×3 for energies, which are extrapolated from a Gaussian smearing of 0.2 eV. Each energy had a search for lower electronic states. rev-vdW-DF2's also tested for a magnet, and the other methods have spin only where it found one. Wavenumbers are with the slab held still, so by the reduced mass the stretch of a bond to one of its atoms is too low, by up to about half where that atom is much the lighter. Reactants and products are each at their lowest found, and apart, from runs that aren't among those timed here. Free molecules and solids were relaxed in rev-vdW-DF2 too, in cells and meshes of their own, and each method has one cutoff for them and the slab. Atoms count as bonded within 1.22 times the sum of their covalent radii plus 0.1 Å, and hollows of different stacking aren't told apart.", "search": "The learned potential PET-MAD began 18 scans and 40 guesses with the bonds half made, and refined the lowest, which it also tried at 24 other places. Another learned potential climbed from 32 copies of the lowest tops. DFT tried 1 of the lowest paths, and a lower one may exist. Moves between sites and conformers are taken to be faster than the step. One calculator jumped between all these structures, which is the likely cause of any warning on its trajectory's energy.", "known_errors": ["Against 15 barriers of small molecules on Ru, Rh, Ir and NiAl, derived from measurements (three are those of functionals that match molecular beams, one of them RPBE), the mean absolute error was 0.41 eV (46% of the mean size) in rev-vdW-DF2, 0.50 (55%) in r²SCAN+rVV10, 0.35 (39%) in optB88-vdW and 0.16 (18%) in RPBE. On average rev-vdW-DF2 put the 7 from the gas 0.56 eV (77%) too low, the 5 splittings on the surface 0.29 eV (31%) too low and the 3 recombinations 0.28 eV (22%) too high. In rev-vdW-DF2, 29 differences between them of over 0.2 eV (0.87 on average) were 58% off, and 86% had the right sign. So rev-vdW-DF2 missed our pass mark (0.2 eV and 25%, with differences under 50% off and 85% right in sign). RPBE met it. Trends between faces are barely tested. No measured case had a halogen, a precursor or a large ligand, or was on Mo or a silicide.", "A random 162 steps were searched again on PET-MAD alone, about three times as hard and from another seed. In rev-vdW-DF2 its top was over 0.1 eV lower (about 14% of a typical barrier) in 24, and that much higher in 11. Only 10 of the lower ones were converged saddles that lead to the products, and those were at most 0.5 eV lower.", "As a test of the program alone, VASP made r²SCAN+rVV10 single points on the same structures for 1099 steps of smaller fragments without spin. Its barriers differed from our DFT code's by a mean 0.004 eV (0.6% of their mean size), and by at most 0.03."], "outcome": "The top is a saddle that was converged on DFT's forces, with a negative curvature along its mode. DFT relaxations from its two sides gave the structures before and after it. Those could stop at 0.05 eV/Å, so either may be a shelf and no true minimum.", "top_above_the_reactants_eV": {"rev-vdW-DF2": 0.88, "r²SCAN+rVV10": 0.88, "optB88-vdW": 0.91, "RPBE": 1.16, "range": "0.28 eV, 29% of their mean size (0.03 eV without RPBE)"}, "top_above_the_free_molecule_eV": {"rev-vdW-DF2": -0.9, "r²SCAN+rVV10": -1.01, "optB88-vdW": -0.95, "RPBE": -0.13, "range": "0.88 eV, 118% of their mean size (0.11 eV without RPBE)", "signs": "agree"}, "reaction_energy_eV": {"rev-vdW-DF2": -0.19, "r²SCAN+rVV10": -0.24, "optB88-vdW": -0.18, "RPBE": 0.04, "range": "0.28 eV, 172% of their mean size (0.06 eV without RPBE)", "signs": "differ, but only by RPBE's"}, "rates": {"about": "By transition-state theory, at kT/h over the highest in free energy of the top and the two sides, with no tunnelling, diffusion or count of equivalent paths. Where two fragments meet, a constant is per site, and is to be multiplied by both coverages. The adsorbate's atoms vibrate harmonically on a rigid slab, with imaginary modes and those under 50 cm⁻¹ raised to that, which understates the entropy of what is loosely bound.", "°C": [200, 300, 400], "forward": {"rev-vdW-DF2_zero_point_change_to_the_top_eV": -0.08, "rev-vdW-DF2_prefactor_over_the_top_at_300_°C_per_s": "2.8e+12", "log10_rate_constant_per_s": {"rev-vdW-DF2": [4.0, 5.5, 6.5], "r²SCAN+rVV10": [3.9, 5.5, 6.5], "optB88-vdW": [3.5, 5.1, 6.3], "RPBE": [1.0, 3.0, 4.5], "range": [3.0, 2.5, 2.0], "range_without_RPBE": [0.5, 0.4, 0.2]}}, "backward": {"rev-vdW-DF2_zero_point_change_to_the_top_eV": -0.01, "rev-vdW-DF2_prefactor_over_the_top_at_300_°C_per_s": "5.6e+12", "log10_rate_constant_per_s": {"rev-vdW-DF2": [1.5, 3.5, 4.9], "r²SCAN+rVV10": [0.9, 3.0, 4.5], "optB88-vdW": [1.2, 3.3, 4.7], "RPBE": [1.0, 3.1, 4.5], "range": [0.6, 0.5, 0.4], "range_without_RPBE": [0.6, 0.5, 0.4]}}, "from_the_gas": {"about": "Of an ideal gas that is trapped at every collision, and then either leaves or takes this step, on 15 sites a nm².", "collisions_per_site_and_s_at_10_Pa": [16000.0, 14000.0, 13000.0], "log10_chance_per_collision": {"rev-vdW-DF2": [0.0, 0.0, 0.0], "r²SCAN+rVV10": [0.0, 0.0, 0.0], "optB88-vdW": [0.0, 0.0, 0.0], "RPBE": [-2.2, -2.4, -2.5], "range": [2.2, 2.4, 2.5], "range_without_RPBE": [0.0, 0.0, 0.0]}}}, "in_rev-vdW-DF2": {"apart": {"HCN*": "C to 1 Sc; N to 2 Sc", "CH*": "C to 2 Sc and 1 Si", "N*": "N to 2 Sc and 2 Si"}, "along_the_path": {"before": {"eV_against_the_top_on_the_structures_mesh": -0.63, "parting_C1–N3_Å": 1.42, "bonded": "C to 2 Sc and 1 Si; N to 2 Sc and 1 Si"}, "top": {"eV_against_the_top_on_the_structures_mesh": 0.0, "parting_C1–N3_Å": 2.06, "bonded": "C to 2 Sc and 1 Si; N to 2 Sc and 1 Si"}, "after": {"eV_against_the_top_on_the_structures_mesh": -1.43, "parting_C1–N3_Å": 3.0, "bonded": "C to 2 Sc and 2 Si; N to 2 Sc and 1 Si"}}, "at_the_top": {"bonds_to_the_slab_Å": {"C1–Si(s)": [1.92], "C1–Sc(s)": [2.21, 2.42], "N3–Si(s)": [1.84], "N3–Sc(s)": [2.09, 2.11]}, "own_bonds_Å": {"C1–H2": 1.11}, "bader_charge_e": -2.72, "bader_charges_e": {"C1": -1.16, "H2": -0.01, "N3": -1.55}, "work_function_eV": {"clean": 2.93, "with_it": 3.21}, "d_band_centre_of_the_bonded_atoms_when_clean_eV": 1.38, "largest_move_of_a_slab_atom_Å": 0.24, "wavenumbers_cm-1": "485i 246 383 459 491 504 529 717 2887", "structure_Å": "C1 0.00 0.00 1.07; H2 0.58 -0.37 1.94; N3 -1.30 -1.58 0.90; Si(s) -0.54 -0.80 -0.59; Sc(s) -0.74 1.84 0.10; Sc(s) 2.06 -0.73 0.04; Sc(s) -3.10 -0.85 0.15; Sc(s) -0.44 -3.35 0.13"}}, "notes": ["No barrier was sought between the gas and its adsorbed state."], "notes_on_the_results": {"doubts": ["The minimum just after the top lies 0.35 eV below the products apart, so the way back from there is that much higher."]}, "run_times": ["a search for a fragment's poses with the learned potential PET-MAD (67 atoms): 166 s on 16 vCPUs (Intel Xeon).", "a search for a step's saddles with the learned potential PET-MAD (67 atoms): 281 s on 16 vCPUs (Intel Xeon).", "rev-vdW-DF2 search for a saddle and its ends in our DFT code, with the learned potential PET-MAD choosing the steps (67 atoms): 875 s on 16 vCPUs (Intel Xeon).", "rev-vdW-DF2 relaxation of a slab in our DFT code (64 atoms): 66 s on 16 vCPUs (Intel Xeon).", "rev-vdW-DF2 single point on a slab in our DFT code, with a search for lower electronic states, 3 runs (64 to 67 atoms): 38 to 233 s each on 16 vCPUs (AMD EPYC, Intel Xeon).", "r²SCAN+rVV10 single point on a slab in our DFT code, with a search for lower electronic states, 2 runs (64 to 67 atoms): 110 to 267 s each on 16 vCPUs (AMD EPYC, Intel Xeon).", "optB88-vdW single point on a slab in our DFT code, with a search for lower electronic states, 2 runs (64 to 67 atoms): 47 to 53 s each on 16 vCPUs (AMD EPYC, Intel Xeon).", "RPBE single point on a slab in our DFT code, with a search for lower electronic states, 2 runs (64 to 67 atoms): 44 to 60 s each on 16 vCPUs (Intel Xeon).", "searches for saddles and their ends with a learned potential, and not DFT (67 atoms): 29 s on one shared H100.", "rev-vdW-DF2 force constants of an adsorbate by finite differences in our DFT code (67 atoms): 727 s on 16 vCPUs (AMD EPYC)."]}